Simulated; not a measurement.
{"formula": "Cs2SiTeS2", "space_group": "C2/m", "property": "lattice thermal conductivity", "of": {"temperature_K": 300}, "method": {"name": "harmonic phonons by finite displacements in r²SCAN+rVV10", "program": "Our DFT code for the forces and phonopy 4.13 for the interpolation, with our own scripts for the force constants and sums", "known_error": "In our tests of r²SCAN, 11 of 136 crystals with a measured structure had an imaginary mode, and in 7 crystals whose lowest mode was at 20i to 73i cm⁻¹, VASP's lay within 9 cm⁻¹ of it."}, "notes": ["The values leave out spin–orbit coupling.", "The remaining notes are on the crystal's structure and ground state.", "The gap in r²SCAN+rVV10 is typically 20 to 30% too narrow, by our tests."], "caution": "Some of these results are doubtful; see the notes after them.", "structure": {"cell": {"a": 14.574, "b": 7.477, "c": 10.283, "beta": 126.56}, "sites": [["Cs", "4i", 0.0921, 0, 0.3397], ["Cs", "4i", 0.3228, 0, 0.2157], ["Si", "4i", 0.3936, 0, 0.8286], ["Te", "4i", 0.2033, 0, 0.7712], ["S", "4g", 0, 0.2844, 0], ["S", "4i", 0.39, 0, 0.6245]], "relaxed_in": "r²SCAN+rVV10", "starting_structure": "a calculated one from the Open Quantum Materials Database"}, "values": {"conductivity_W_per_m_K": null}, "ground_state": {"method": "r²SCAN+rVV10", "program": "our DFT code", "energy_above_hull_meV_per_atom": 15, "magnetic_order": "none"}, "notes_on_the_results": {"notes": ["No conductivity was calculated, since the Boltzmann equation needs every phonon to be real.", "There are imaginary modes at 4 of the 6 wavevectors that were calculated. The lowest calculated mode is 12i cm⁻¹ at Γ. It has 51% of its kinetic energy on Te and 42% on Cs, and moves the atoms mostly along b. Te moves furthest. So the crystal would probably distort at 0 K, unless zero-point motion prevents it. Heat can make such a structure stable, which harmonic phonons can't show."]}, "run_times": {"this_property": ["Our DFT code, r²SCAN+rVV10 single point (12 atoms, 48 k-points): 16 s on 4 vCPUs (Intel Xeon).", "Our DFT code, r²SCAN+rVV10 single point, 96 runs: from 9 s (12 atoms, 48 k-points) to 61 s (24 atoms, 24 k-points) on 16 vCPUs, summing to 36 min.", "Our DFT code, r²SCAN DFPT permittivity and Born charges with their ground state (12 atoms, 36 k-points, further k-points of its own for the field's response): 25 s on 16 vCPUs (Intel Xeon).", "phonopy, phonon spectrum and thermal properties from given force constants (12 atoms): 5 s on 4 vCPUs (AMD EPYC).", "phonopy, phonon density of states from given force constants (12 atoms): 3 s on 4 vCPUs (AMD EPYC).", "Together these used 9.9 vCPU-hours."]}}